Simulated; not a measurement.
{"formula": "Y3Zn9Ga2", "space_group": "Immm", "property": "optical response and colour of a metal", "method": {"name": "r²SCAN", "program": "dft", "known_error": "In our tests on 21 metals, its reflectance near 633 nm missed the measured one by 4 percentage points in the median, but by 19 to 28 in copper, TiN and AuAl₂, and in an earlier test by 38 in VN."}, "notes": ["The spectrum is that of independent particles, without local fields or spin–orbit coupling. The free electrons' damping isn't calculated, but taken as 0.1 eV. The transitions between bands are smeared by 0.1 eV, and their lifetimes, which would smooth peaks and dips, are left out.", "A reflectance is a flat surface's at normal incidence, and the colour is that of its mirror reflection in daylight. They and ε are means over polarisations. The film is free-standing and has that mean ε, and the sunlight is AM1.5G. The sphere is far smaller than the wavelength, and a value for a range is a mean over photon energy.", "The lowest plasmon is taken as the first energy at which ε₁ rises through zero with an ε₂ under 2, or under 5 if that zero is sharp. The strongest peak of energy loss can lie far higher. Over 8 eV ε₁ often grazes zero, so the plasmon can be many eV wide, and another zero could have counted. Its energy hasn't been tested against measurement."], "structure": {"cell": {"a": 4.218, "b": 9.444, "c": 12.432}, "sites": [["Y", "2a", 0, 0, 0], ["Y", "4i", 0, 0, 0.3051], ["Zn", "2d", 0.5, 0, 0.5], ["Zn", "8l", 0, 0.2763, 0.141], ["Zn", "8l", 0, 0.3678, 0.3388], ["Ga", "4h", 0, 0.205, 0.5]], "relaxed_in": "r²SCAN", "starting_structure": "a calculated one from the Alexandria database"}, "values": {"unscreened_plasma_energy_of_free_electrons_eV": 4.22, "least_unscreened_plasma_energy_over_polarisations_eV": 3.53, "polarisation_of_plasmon_and_onset": "along a", "lowest_plasmon_eV": 13.68, "interband_onset_eV": null, "reflectance_percent": {"450 nm": 55, "550 nm": 57, "633 nm": 61, "650 nm": 62}, "permittivity_at_633_nm": {"ε1": -6.4, "ε2": 21}, "interband_ε2": {"0.5 eV": 84, "0.75 eV": 57, "1 eV": 42, "1.25 eV": 28, "1.5 eV": 25, "2 eV": 20, "3 eV": 13, "5 eV": 7.8}, "plasmonic_quality_−ε1/ε2_at_633_nm": 0.31, "colour_CIELAB": {"L*": 81, "a*": 0, "b*": 3, "C*": 3}, "sunlight_absorbed_by_an_opaque_piece_percent": 36, "daylight_through_a_10_nm_film_percent": 23, "width_of_hyperbolic_range_eV": 0.0, "absorption_of_a_small_sphere_in_water_um2_per_um3": {"400 to 700 nm": 16, "700 to 1350 nm": 4.7}, "mean_interband_ε2_from_800_to_2500_nm": 44}, "ground_state": {"method": "r²SCAN", "program": "dft", "energy_above_hull_meV_per_atom": 50, "magnetic_order": "none"}, "notes_on_the_results": {"notes": ["The free electrons' plasma energy is 4.22 eV (4.8 along a, 4.3 along b and 3.5 along c). The plasmon is given for light polarised along a, where the crystal conducts best. That polarisation's ε₁ first rises through zero at 2.08 eV, but with an ε₂ of 18 that is too damped to count as a plasmon. The lowest zero that is sharp, or has little loss, is the plasmon at 13.68 eV.", "For light polarised along a, the ε₂ of the transitions between bands is already over 1 at 0.3 eV, the lowest energy that is looked at, so no onset is given. A clear window, in which it stays under 1 just above the plasmon, is looked for only where the plasmon lies under 5 eV.", "At 633 nm, depending on the polarisation, it reflects 55% along a, 65% along b and 63% along c, a contrast of 9 points by the unrounded values.", "The absorption of a small sphere of it in water has no strong, clear peak between 0.5 and 5 eV, but rises to 67 μm² per μm³ by 5 eV. The sphere's plasmon needs ε₁ near −3.5 and a small ε₂.", "From 2.08 eV to 2.28 eV, ε₁ is negative for one polarisation and positive for another. But to count as hyperbolic it has to be larger in size than ε₂ in both, and no such range is 0.05 eV wide. Within that stretch it comes nearest at 2.20 eV, where ε is 1.5 + 21i along a, −6.2 + 14i along b and −6.6 + 20i along c."]}, "run_times": {"this_property": ["r²SCAN single point with independent-particle optics (14 atoms, 288 k-points, 144-point k-mesh for the optics, 174 bands, k·p interpolation between the k-points): 2.5 min on 4 vCPUs (AMD EPYC)."]}}